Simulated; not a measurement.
{"formula": "IrSbS", "space_group": "P2_13", "property": "band gap under pressure", "method": {"name": "r²SCAN, from cells of slightly less and more volume with the shape and atoms relaxed, at 0 K", "program": "dft", "known_error": "In our tests of r²SCAN on nine mostly stiff crystals without moments, the gap's dE/d ln V was on average 1.0 eV from the measured one and its dE/dP 7 meV per GPa, though a soft crystal's error per GPa can be many times that."}, "notes": ["The slopes leave out spin–orbit coupling, which can change them.", "The remaining notes are on the crystal's structure and ground state.", "The gap in r²SCAN is typically 20 to 30% too narrow, by our tests.", "With spin–orbit coupling a gap in r²SCAN is usually too narrow, so it needn't be nearer the real one than the gap without."], "caution": "Some of these results are doubtful; see the notes after them.", "values": {"gap_slope_with_pressure_meV_per_GPa": 6.4, "gap_slope_with_log_volume_eV": -0.98, "least_direct_gap_slope_with_log_volume_eV": -0.79, "hydrostatic_bulk_modulus_GPa": 151}, "structure": {"cell": {"a": 6.073}, "sites": [["Ir", "4a", 0.0118, 0.0118, 0.0118], ["Sb", "4a", 0.3779, 0.3779, 0.3779], ["S", "4a", 0.6165, 0.6165, 0.6165]], "relaxed_in": "r²SCAN", "starting_structure": "a calculated one from the Materials Project"}, "ground_state": {"method": "r²SCAN", "program": "dft", "energy_above_hull_meV_per_atom": 0, "band_gap_eV": 1.72, "band_gap_with_spin_orbit_eV": 1.59, "magnetic_order": "none"}, "notes_on_the_results": {"notes": ["With 2% less and more volume (steps of 0.02 in ln V), and the shape and atoms relaxed, the pressure changes by +3.18 and −2.87 GPa, which is a bulk modulus of 151 GPa.", "The r²SCAN gap changes by +17 meV when squeezed and by −22 meV when stretched, so dE/d ln V is −0.98 eV and dE/dP is 6.4 meV per GPa.", "The least direct gap changes by +15 meV when squeezed and by −17 meV when stretched, so its dE/d ln V is −0.79 eV and its dE/dP is 5.3 meV per GPa.", "A slope of under 1 eV in the volume is within the method's error, so even its sign is unsure."]}, "run_times": {"this_property": ["r²SCAN relaxation in a fixed cell, 3 runs (12 atoms, 250 k-points): from 9 s (2 steps) to 38 s (5 steps) on 16 vCPUs, summing to 85 s.", "r²SCAN single point with band energies, 3 runs (12 atoms, 54 k-points, bands at 33 k-points): 14 to 18 s each on 4 vCPUs (AMD EPYC), summing to 49 s.", "Together these used 26 vCPU-minutes."]}}